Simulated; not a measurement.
{"material": "amorphous Ge₄₃S₄₀Te₁₇", "nominal_atomic_percent": {"Ge": 43.0, "S": 40.0, "Te": 17.0}, "how_its_cells_were_made": "A learned potential (a NEP) cooled 6 melts of about 100 atoms (starting temperature 1200 K) at 0.7 K/ps, under 0.3 GPa, and another, PET-MAD, annealed them. VASP, in r²SCAN+rVV10 without spin, then relaxed each glass's atoms and volume at 0 K. The melts were cooled under a load, which was chosen to bring six trial glasses near their measured densities. So fast a quench leaves more disorder than a real glass has, and the composition may really crystallise or unmix.", "cell": "Number 2 of 6. One cell's values scatter about the glass's.", "atoms_in_the_cell": {"Ge": 43, "S": 40, "Te": 17}, "structure": {"method": "A learned potential's quench, last relaxed in r²SCAN+rVV10 by our DFT code.", "cubic_cell_side_angstrom": 13.861, "positions_angstrom": {"Ge": [[3.58, 2.88, 1.25], [8.49, 11.08, 7.36], [0.14, 5.95, 2.45], [5.67, 3.73, 7.03], [9.5, 12.19, 1.15], [6.42, 7.45, 12.1], [4.25, 0.3, 12.4], [3.91, 6.61, 3.07], [12.75, 5.35, 10.75], [4.9, 0.81, 4.88], [12.3, 9.46, 6.38], [3.33, 11.04, 10.24], [5.15, 9.94, 3.73], [10.13, 1.74, 1.8], [1.4, 4.52, 13.52], [1.73, 2.57, 5.81], [10.6, 1.19, 13.18], [5.55, 6.76, 8.83], [11.39, 11.84, 6.23], [7.18, 6.9, 4.56], [8.44, 4.7, 4.11], [9.02, 2.46, 8.22], [2.56, 5.64, 8.83], [6.35, 1.96, 3.11], [0.39, 2.72, 8.87], [3.86, 13.04, 2.06], [10.36, 11.64, 10.3], [8.55, 13.44, 10.0], [11.95, 11.73, 1.53], [10.07, 4.34, 6.03], [2.05, 0.35, 11.2], [1.12, 10.85, 3.78], [11.72, 4.94, 2.03], [0.17, 12.7, 11.71], [3.06, 10.46, 13.69], [1.75, 9.7, 8.52], [10.85, 7.62, 5.6], [12.91, 8.11, 2.96], [4.77, 11.09, 5.95], [5.94, 0.08, 9.56], [9.33, 9.32, 12.97], [5.48, 5.76, 1.13], [10.02, 5.87, 12.33]], "S": [[10.7, 8.03, 3.38], [5.88, 12.99, 6.03], [7.83, 9.04, 11.35], [3.32, 8.89, 3.06], [9.76, 1.56, 10.11], [8.39, 10.28, 0.9], [4.82, 0.91, 0.74], [1.41, 10.75, 11.84], [0.39, 1.18, 7.35], [2.17, 12.37, 0.88], [0.11, 8.95, 4.82], [11.9, 5.62, 5.93], [4.49, 3.47, 3.13], [1.47, 6.58, 0.77], [11.08, 10.4, 12.09], [6.82, 1.9, 8.11], [9.4, 10.92, 5.34], [3.95, 4.4, 13.48], [3.93, 2.0, 6.66], [4.7, 7.79, 10.74], [5.57, 7.89, 0.21], [5.57, 1.63, 11.27], [9.91, 7.41, 0.1], [11.02, 6.73, 10.49], [1.59, 2.52, 10.77], [4.42, 4.61, 9.36], [5.6, 11.66, 2.25], [10.41, 2.15, 6.44], [8.88, 4.67, 7.97], [2.83, 13.18, 9.39], [1.45, 2.62, 1.23], [9.89, 9.99, 8.76], [12.29, 3.69, 9.32], [9.05, 13.35, 13.19], [8.91, 13.21, 7.73], [7.05, 8.79, 3.32], [7.19, 3.04, 5.0], [2.98, 13.84, 3.91], [1.22, 4.37, 7.51], [5.11, 6.34, 5.07]], "Te": [[7.55, 5.08, 11.77], [2.15, 11.42, 6.39], [8.5, 7.58, 6.71], [13.36, 9.63, 0.91], [13.31, 8.4, 8.48], [1.84, 5.64, 4.38], [9.02, 13.69, 3.23], [12.96, 13.73, 0.11], [12.12, 4.3, 13.13], [12.22, 2.61, 3.09], [6.06, 10.16, 8.04], [12.72, 12.58, 3.94], [1.27, 6.44, 10.97], [8.51, 3.9, 1.61], [12.69, 12.64, 9.49], [5.22, 11.77, 12.37], [3.29, 7.69, 7.41]]}}, "density": {"method": "The volume that VASP's r²SCAN+rVV10 gave after the learned potential's quench.", "known_error": "It was about 4% under the measured density in 32 chalcogenide glasses and films.", "g_per_cm3": 4.1}, "thermal_conductivity": {"method": "Calculated by the harmonic theory of Allen and Feldman, in r²SCAN+rVV10 without spin, by our plane-wave PAW DFT code. That relaxed the cell's atoms again at its volume, to 0.003 eV/Å, and found its force constants by perturbation theory, at 300 eV and Γ. They were interpolated to 4×4×4 wavevectors, with the long-ranged forces of the Born charges. A mode's diffusivity sums its couplings to the others by the heat flux, and we gave that sum's delta function a Gaussian's standard deviation of 0.49 meV, which is four spacings of the lower half of the modes. The modes have Bose–Einstein statistics, and the structure is frozen at every temperature. Anharmonicity, the long free paths of sound waves, any electrons' heat and a film's interfaces are left out.", "known_error": "It usually reads low, and it failed its check on changes. For about 35 chalcogenide glasses and films at room temperature, it gave a median of about 0.75 of the measured value, and 0.6 to 1.15 for eight in ten. Most bulk selenides read about 0.7, as did Ge₂Sb₂Te₅, the best-measured film, while one laboratory's films and two Te-rich glasses mostly read high. It followed the changes among bulk Ge–Ga–Se glasses, but among like tellurides it did worse than assuming none. Other temperatures are unchecked, and many such glasses soften or crystallise below 600 K.", "at_300_k_w_per_m_k": 0.201, "along_x_y_and_z_at_300_k_w_per_m_k": [0.184, 0.222, 0.197], "by_temperature_w_per_m_k": {"100 K": 0.172, "150 K": 0.188, "200 K": 0.195, "250 K": 0.199, "300 K": 0.201, "400 K": 0.204, "500 K": 0.205, "600 K": 0.205}}, "dielectric_response": {"method": "Perturbation theory in r²SCAN+rVV10 by our DFT code, on one shifted k-point, with the ions' part from the harmonic modes at Γ. One soft mode can dominate that part in a cell.", "known_error": "These weren't checked against measurements, and defect levels in a quenched cell's gap can inflate them. In 99 chalcogenide cells the electronic constant was a median 6% above that of a method in VASP, and the static one 9%. In this cell, the program warned that the k-points may be too few for this response.", "electronic_dielectric_constant": 10.7, "static_dielectric_constant": 17.4, "mean_born_charges_e": {"Ge": 2.3, "S": -1.93, "Te": -1.28}}, "run_times": ["r²SCAN+rVV10 relaxation, perturbation theory with a field and Allen–Feldman sums in our DFT code (100 atoms): 700 s on 16 vCPUs (AMD EPYC)."]}